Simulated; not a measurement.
{"formula": "LaAgSn2Te4", "space_group": "P2/m", "property": "relaxed structure and formation energy", "method": {"name": "r²SCAN+rVV10", "program": "our DFT code"}, "notes": ["A learned potential took the relaxation's first steps, and DFT finished it. No distortion of lower symmetry was looked for, except any that an order of spins or orbitals brings, so the crystal may be unstable against one.", "The values with spin–orbit coupling rest on a further run, with no atom moved. All the others leave it out. In our tests on six compounds, our DFT code and VASP differed by 0.01 eV per atom on average in the coupling's effect on the formation energy.", "The hull is built from a list of measured and predicted phases of these elements, in the same method. Most of those were relaxed by a learned potential and then loosely by DFT, which in a few left the potential's cell as it was.", "In our tests the cohesive energies of 22 transition metals missed by 0.4 eV per atom on average, and a compound carries its elements' errors in proportion.", "A label such as Sn1 counts that element's sites, in the structure's order.", "Our list of phases has no other structure of this formula, so none was compared.", "r²SCAN+rVV10 puts Cu's and Ag's filled d levels too high, so such a compound's gap is typically 0.6 to 1.1 eV too narrow, and can close."], "caution": "Some of these results are doubtful; see the notes after them.", "values": {"formation_energy_eV_per_atom": -0.655, "energy_above_hull_meV_per_atom": 103, "cohesive_energy_eV_per_atom": 3.7, "band_gap_eV": 0.46, "gap_is_direct": false, "least_direct_gap_eV": 0.96, "density_g_per_cm3": 6.49, "volume_Å3_per_atom": 31.81, "magnetic_order": "none", "formation_energy_with_spin_orbit_eV_per_atom": -0.644, "band_gap_with_spin_orbit_eV": 0.44, "least_direct_gap_with_spin_orbit_eV": 0.81, "dimensions_of_bonding": 3, "is_polar": false, "nearest_neighbours_Å": {"Ag–Te": 3.11, "Sn–Te": 3.14, "La–Te": 3.19}, "neighbours": {"Ag": "6 Te (4 at 3.11 and 2 at 3.16 Å) [AgTe₆ octahedron]", "La": "6 Te at 3.19 Å [LaTe₆ octahedron]", "Sn1": "6 Te (4 at 3.14 and 2 at 3.16 Å) [SnTe₆ octahedron, angles 87 to 93°]", "Sn2": "6 Te (2 at 3.19 and 4 at 3.23 Å) [SnTe₆ octahedron]", "Te1": "3 Sn (2 at 3.14 and 1 at 3.19 Å), 1 Ag at 3.16 Å and 2 La at 3.19 Å", "Te2": "2 Ag at 3.11 Å, 3 Sn (1 at 3.16 and 2 at 3.23 Å) and 1 La at 3.19 Å"}, "lowest_mixture_of_other_formulas": [{"formula": "SnTe", "space_group": "Fm-3m", "share_of_atoms": 0.5, "formation_energy_eV_per_atom": -0.283, "structure_is_from": "the Materials Project"}, {"formula": "LaTe2", "space_group": "P4bm", "share_of_atoms": 0.375, "formation_energy_eV_per_atom": -1.642, "structure_is_from": "the Materials Project"}, {"formula": "Ag", "share_of_atoms": 0.125}], "energy_above_that_mixture_meV_per_atom": 103}, "structure": {"cell": {"a": 7.585, "b": 4.486, "c": 7.942, "beta": 109.63}, "sites": [["Ag", "1a", 0, 0, 0], ["La", "1e", 0.5, 0.5, 0], ["Sn", "1f", 0, 0.5, 0.5], ["Sn", "1g", 0.5, 0, 0.5], ["Te", "2m", 0.2445, 0, 0.7476], ["Te", "2n", 0.2389, 0.5, 0.2421]], "relaxed_in": "r²SCAN+rVV10", "before_relaxation": {"source": "a calculated one from the Alexandria database", "space_group": "P2/m", "cell": {"a": 7.651, "b": 4.526, "c": 8.009, "beta": 109.77}, "sites": [["Ag", "1a", 0, 0, 0], ["La", "1e", 0.5, 0.5, 0], ["Sn", "1f", 0, 0.5, 0.5], ["Sn", "1g", 0.5, 0, 0.5], ["Te", "2m", 0.2467, 0, 0.7485], ["Te", "2n", 0.2388, 0.5, 0.2407]]}}, "notes_on_the_results": {"notes": ["With a gap as narrow as this crystal's, r²SCAN+rVV10 can put the wrong valley lowest, as it does in Ge.", "Through its 6 Te, Ag shares edges with 2 Ag, 4 La and 6 Sn, and corners with 6 Sn. Through its 6 Te, La shares edges with 4 Ag, 2 La and 6 Sn, and corners with 6 Sn. Through its 6 Te, Sn1 shares edges with 4 Ag, 2 La and 6 Sn, and corners with 6 La. Through its 6 Te, Sn2 shares edges with 2 Ag, 4 La and 6 Sn, and corners with 6 Ag.", "The formation energy is relative to fcc Ag, double hcp La, grey Sn and trigonal Te.", "No moments survive from a start with parallel spins.", "The band gap is indirect, from the zone-boundary point k = (0, 0.5, 0) to the zone-boundary point k = (0, 0.5, 0.5). The least direct gap lies at the zone-boundary point k = (0, 0, 0.5). Here k is in the reciprocal axes of the conventional cell."], "on_the_method": {"known_error": "On compounds with a large volume per atom in our tests, it missed measured formation enthalpies by 0.06 eV per atom and volumes by 1.7% on average. Its competing phases and elements may have used any of our builds. Put on one zero, their energies agreed within 0.13 meV per atom in nine of ten, but about one magnetic run in fifty ended in another state."}}, "run_times": {"relaxation_and_ground_state": ["The learned potential PET-MAD, first guess at the structure, which DFT may not use (8 atoms): 13 s on 4 vCPUs (AMD EPYC).", "Our DFT code, r²SCAN+rVV10 single point, 3 runs (8 atoms): from 11 s (54 k-points) to 18 s (144 k-points) on 4 vCPUs (AMD EPYC), summing to 43 s.", "Our DFT code, r²SCAN+rVV10 single point (8 atoms, 192 k-points): 11 s on 16 vCPUs (AMD EPYC).", "Our DFT code, r²SCAN+rVV10 relaxation (8 atoms, 80 k-points, 5 steps): 10 s on 16 vCPUs (AMD EPYC).", "Our DFT code, r²SCAN+rVV10 single point with band energies, 2 runs (8 atoms, 100 k-points): 9 s (bands at 162 k-points) and 9 s (bands at 70 k-points) on 16 vCPUs (AMD EPYC).", "Our DFT code, r²SCAN+rVV10 single point with band energies (8 atoms, 100 k-points, bands at 23 k-points): 18 s on 4 vCPUs (AMD EPYC).", "Our DFT code, r²SCAN+rVV10+SOC single point with band energies (8 atoms, 54 k-points, bands at 11 k-points): 12 s on 16 vCPUs (AMD EPYC).", "Together these used 19 vCPU-minutes."]}}